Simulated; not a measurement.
{"formula": "Pu3PbH", "space_group": "Pm-3m", "property": "relaxed structure and formation energy", "method": {"name": "r²SCAN", "program": "dft", "known_error": "On compounds of Pa to Cm in our tests, with or without rVV10, it missed over 50 measured formation enthalpies by 0.07 to 0.08 eV per atom and 147 volumes by 2.2% on average."}, "notes": ["A learned potential took the relaxation's first steps, and DFT finished it. No distortion of lower symmetry was looked for, except any that an order of spins or orbitals brings, so the crystal may be unstable against one.", "The values with spin–orbit coupling rest on a further run, with no atom moved and the spins started along c. All the others leave it out. With Pa to Cm we haven't tested the coupling's effect on the formation energy against measurement, and it can differ much between functionals and between programs.", "The hull is built from a list of measured and predicted phases of these elements, in the same method. Most of those were relaxed by a learned potential and then loosely by DFT, which in a few left the potential's cell as it was.", "In our tests the cohesive energies of Th to Cm missed by up to 1 eV per atom.", "Without spin–orbit coupling, which lowers free atoms of Tl, Pb, Bi and Po, the cohesive energy is too high.", "The density takes Pu's mass number as 244.", "The states at the Fermi level are averaged over about 0.1 eV.", "The formation energy leaves out zero-point energy, which matters with so much hydrogen.", "Our list of phases has no other structure of this formula, so none was compared.", "A partly filled 5f shell has several states in r²SCAN, and a calculation can end in one that is up to 0.1 eV per atom above the lowest, with another gap and another ranking of the magnetic orders. In our tests, r²SCAN's volumes for metals with moments on plutonium ran from 6% too small to 10% too large.", "The moments on plutonium are the spins alone, without the orbital moment, which opposes the spin and is usually as large or larger. The real moments on plutonium, and their order, may be quite different, and in many such metals they vanish. With five 5f electrons plutonium's real moment is about 1 μB at most, and with six it is zero, so a larger spin here doesn't mean a larger real moment.", "Plutonium has no stable isotope, so this crystal is radioactive.", "DFT can miss strong correlation in the 5f bands of plutonium, so the real states at the Fermi level may be quite different.", "r²SCAN can give a metal moments that are too large, or that the real one lacks, and can choose the wrong order."], "caution": "Some of these results are doubtful; see the notes after them.", "values": {"formation_energy_eV_per_atom": -0.549, "energy_above_hull_meV_per_atom": 0, "cohesive_energy_eV_per_atom": 3.52, "band_gap_eV": 0.0, "states_at_fermi_level_per_eV_per_atom": 2.42, "unenhanced_sommerfeld_coefficient_mJ_per_K2_per_mol_of_atoms": 5.7, "density_g_per_cm3": 13.44, "volume_Å3_per_atom": 23.23, "magnetic_order": "ferromagnetic", "kind_of_order_is_decided_in_this_method": true, "net_moment_μB_per_formula_unit": 18.84, "formation_energy_with_spin_orbit_eV_per_atom": -0.498, "band_gap_with_spin_orbit_eV": 0.0, "states_at_fermi_level_with_spin_orbit_per_eV_per_atom": 1.05, "dimensions_of_bonding": 3, "is_polar": false, "nearest_neighbours_Å": {"Pu–H": 2.44, "Pu–Pb": 3.45}, "neighbours": {"Pu": "2 H at 2.44 Å (180° apart), 8 Pu at 3.45 Å and 4 Pb at 3.45 Å", "Pb": "12 Pu at 3.45 Å [cuboctahedron]", "H": "6 Pu at 2.44 Å [HPu₆ octahedron]"}, "lowest_mixture_of_other_formulas": [{"formula": "Pu3Pb", "space_group": "Pm-3m", "share_of_atoms": 0.571, "formation_energy_eV_per_atom": -0.47}, {"formula": "PuH2", "space_group": "Fm-3m", "share_of_atoms": 0.3, "formation_energy_eV_per_atom": -0.638, "structure_is_from": "the Materials Project"}, {"formula": "Pu5Pb4", "space_group": "P6_3/mcm", "share_of_atoms": 0.129, "formation_energy_eV_per_atom": -0.481, "structure_is_by_analogy": true}], "energy_above_that_mixture_meV_per_atom": -28}, "structure": {"cell": {"a": 4.879}, "sites": [["Pu", "3c", 0, 0.5, 0.5], ["Pb", "1a", 0, 0, 0], ["H", "1b", 0.5, 0.5, 0.5]], "relaxed_in": "r²SCAN", "before_relaxation": {"source": "a calculated one from the Alexandria database", "space_group": "Pm-3m", "cell": {"a": 4.842}, "sites": [["Pu", "3c", 0, 0.5, 0.5], ["Pb", "1a", 0, 0, 0], ["H", "1b", 0.5, 0.5, 0.5]]}}, "notes_on_the_results": {"notes": ["The formation energy is relative to distorted δ-Pu (not its usual form, antiferromagnetic in r²SCAN, unlike the real metal), fcc Pb and H₂ molecules.", "Spin–orbit coupling's change in the states at the Fermi level is so large that it may come from a sharp peak in the density of states, and is then unreliable."]}, "run_times": {"relaxation_and_ground_state": ["The learned potential PET-OMat, first guess at the structure, which DFT may not use (5 atoms): 10 s on 4 vCPUs (AMD EPYC).", "r²SCAN single point, 9 runs (spin-polarised): from 10 s (5 atoms, 5×5×5 k-mesh) to 76 s (10 atoms, 216 k-points, light settings) on 4 vCPUs (Intel Xeon), summing to 5.5 min.", "r²SCAN single point, 3 runs (spin-polarised): from 36 s (20 atoms, 108 k-points, light settings) to 1.8 min (20 atoms, 242 k-points) on 16 vCPUs, summing to 3.9 min.", "r²SCAN relaxation (5 atoms, 500 k-points, spin-polarised, 7 steps): 95 s on 4 vCPUs (Intel Xeon).", "r²SCAN relaxation, 3 runs (spin-polarised): from 1.9 min (10 atoms, 6×6×6 k-mesh, 6 steps) to 3.9 min (10 atoms, 192 k-points, 10 steps) on 16 vCPUs (Intel Xeon), summing to 8.9 min.", "r²SCAN single point with band energies, 2 runs (5 atoms, 686 k-points, spin-polarised): 44 s (bands at 6 k-points) and 52 s (bands at 85 k-points) on 4 vCPUs (Intel Xeon).", "r²SCAN single point with density of states (5 atoms, 256 k-points, 2,048-point k-mesh for the density of states, spin-polarised): 34 s on 4 vCPUs (Intel Xeon).", "r²SCAN+SOC single point with density of states (5 atoms, 256 k-points, 2,048-point k-mesh for the density of states): 80 s on 16 vCPUs (Intel Xeon).", "Together these used 4.4 vCPU-hours."]}}